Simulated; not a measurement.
{"formula": "Zr6WRh5", "space_group": "Immm", "property": "orbital make-up of the electronic states", "method": {"name": "r²SCAN, with Löwdin's projections of the states", "program": "our DFT code", "known_error": "In our tests on 61 crystals, our DFT code and VASP agreed within 0.05 eV on a centre and 1 point on a share nine times in ten, but another choice of orbitals often changes a share by 10 to 60% of itself, and typically moves a centre by 0.1 eV, or by 0.3 for an early metal's d and 0.7 for a metal's p."}, "notes": ["Our DFT code projects the states on free atoms' orbitals, made orthogonal by Löwdin's method, and our own script averages over energy, so counts and shares are approximate.", "A shell's centre is the mean energy of the middle 80% of its filled states, over all its element's atoms, and its marks are the means around their 10% and 90% points. Its count includes its share of the bonds, so a formally empty shell has one too.", "Energies are from the Fermi level, and states are counted down to −12 eV, or −17 for Zr 4d and W 5d. A shell may have gaps between its marks, so its centre is a mean and needn't be a level. Weight in a distant band can pull a mark far out, and the centre too.", "Densities of states are of both spins, and are converged to about 5%, except beside narrow peaks and in dips. Those at the Fermi level are averaged over about 0.1 eV, so beside a steep edge they take in its tail.", "The rest of the states lies in shells that aren't named, such as most elements' outer s, or in no orbital, as between the atoms. Most metals' empty p shells aren't projected on, so their neighbours' counts and shares take in part of that weight.", "These states are calculated without spin–orbit coupling, which would split W 5d."], "structure": {"cell": {"a": 4.643, "b": 6.618, "c": 13.889}, "sites": [["Zr", "4g", 0, 0.2499, 0], ["Zr", "8l", 0, 0.2501, 0.3339], ["W", "2b", 0, 0.5, 0.5], ["Rh", "2c", 0.5, 0.5, 0], ["Rh", "4i", 0, 0, 0.166], ["Rh", "4j", 0.5, 0, 0.3294]], "relaxed_in": "r²SCAN", "starting_structure": "a calculated one from the Alexandria database"}, "values": {"filled_shells": {"Zr 4d": {"electrons_per_atom": 2.9, "centre_eV": -2.84, "lower_mark_eV": -4.6, "upper_mark_eV": -0.7}, "W 5d": {"electrons_per_atom": 5.2, "centre_eV": -1.82, "lower_mark_eV": -3.9, "upper_mark_eV": -0.8}, "Rh 4d": {"electrons_per_atom": 8.3, "centre_eV": -3.21, "lower_mark_eV": -4.4, "upper_mark_eV": -1.6}}, "states_at_the_fermi_level_per_eV_per_atom": 0.72, "mean_states_per_eV_per_atom_in_ranges_from_the_fermi_level": {"−1.5 to 0 eV": 0.69, "−0.3 to 0 eV": 0.67, "0 to 0.3 eV": 0.8, "0 to 1.5 eV": 1.07}, "shares_at_the_fermi_level_percent": {"Zr 4d": 45, "Rh 4d": 37, "W 5d": 4, "the rest": 14}, "states_at_the_fermi_level_per_eV_per_atom_of_its_element": {"Zr 4d": 0.65, "W 5d": 0.35, "Rh 4d": 0.65}}, "ground_state": {"method": "r²SCAN", "program": "our DFT code", "energy_above_hull_meV_per_atom": 69, "magnetic_order": "none"}, "notes_on_the_results": {"notes": ["Within 1.5 eV of the Fermi level the density of states, per eV and atom and averaged over about 0.1 eV, is highest (1.35) at +1.20 eV. Within 1.5 eV of the Fermi level it is lowest (0.37) at −0.60 eV."]}, "run_times": {"this_property": ["Our DFT code, r²SCAN single point with density of states (12 atoms, 8×8×8 k-mesh, 15×15×15 k-mesh for the density of states): 70 s on 16 vCPUs (AMD EPYC)."]}}